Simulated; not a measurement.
{"formula": "SrHfS3", "space_group": "Pmc2_1", "property": "Bader charges", "method": {"name": "r²SCAN, with Bader's analysis of the density", "program": "our DFT code", "known_error": "In our tests on over 100 crystals, our DFT code's and VASP's mean charges of an element differed by 0.01 e in the median, and by about 0.3 e at most, in perchlorates, where our DFT code's match a calculation with all the electrons."}, "notes": ["Sites are numbered by element in the order of the structure's list, and are given only where an element's atoms differ by 0.05 e or more.", "A Bader charge is not an oxidation state: in a salt it's usually smaller, and in an alloy it also counts how the atoms share the space.", "Our own script averages the atoms' charges, and gives any maximum of the density on a bond between two like atoms of a non-metal or metalloid to those atoms.", "The values leave out spin–orbit coupling.", "The remaining notes are on the crystal's structure and ground state.", "The gap in r²SCAN is typically 20 to 30% too narrow, by our tests.", "With spin–orbit coupling a gap in r²SCAN is usually too narrow, so it needn't be nearer the real one than the gap without."], "caution": "The crystal's structure or ground state is in some doubt; see the notes after the results.", "values": {"mean_charges_e": {"Sr": 1.61, "Hf": 2.26, "S": -1.29}, "charges_of_unlike_sites_e": {"S1": -1.32, "S2": -1.28, "S3": -1.27}, "mean_basin_volumes_Å3": {"Sr": 19.9, "Hf": 12.0, "S": 28.7}}, "structure": {"cell": {"a": 5.057, "b": 6.828, "c": 6.828}, "sites": [["Sr", "2a", 0, 0.2334, 0], ["Hf", "2b", 0.5, 0.2523, 0.4835], ["S", "2a", 0, 0.2467, 0.4805], ["S", "2b", 0.5, 0.0692, 0.8014], ["S", "2b", 0.5, 0.4278, 0.1601]], "relaxed_in": "r²SCAN", "starting_structure": "a calculated one from the Alexandria database"}, "ground_state": {"method": "r²SCAN", "program": "our DFT code", "energy_above_hull_meV_per_atom": 62, "magnetic_order": "none"}, "notes_on_the_results": {"notes": ["The remaining notes are on the crystal's structure and ground state.", "The crystal lies 62 meV per atom above another structure of this formula, one from OQMD in space group Pnma."]}, "run_times": {"this_property": ["Our DFT code, r²SCAN single point with Bader charges (10 atoms, 160 k-points): 57 s on 4 vCPUs (Intel Xeon)."]}}